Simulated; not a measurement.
{"formula": "NaSc2F7", "space_group": "Cmmm", "property": "refractive index and optical absorption", "method": {"name": "r²SCAN by independent particles, moved to HSE06's gap, without excitons, local fields, phonons or spin–orbit coupling", "program": "dft", "known_error": "In our tests on 54 crystals with direct gaps over 1.2 eV, it missed the refractive index measured below the gap by 3% on average, while Abbe numbers were about a quarter too high, and absorption near the edge was often only half the measured."}, "notes": ["The onsets rest on HSE06's gap, which is too narrow in such halides, and leave out excitons, which lower a real edge and so take back part of that error. In our tests on five, that gap lay from 1.5 eV under the measured edge of absorption to 0.3 above it.", "Coordinates of k are in the reciprocal axes of the conventional cell.", "The remaining notes are on the crystal's structure and ground state.", "The gap of a halide in r²SCAN is typically 25 to 35% too narrow, by our tests."], "caution": "Some of these results are doubtful; see the notes after them.", "values": {"refractive_index_at_long_wavelengths": 1.46, "electronic_permittivity": 2.13, "refractive_index_at_589_nm": 1.47, "refractive_index_at_589_nm_by_polarisation": {"along a": 1.47, "along b": 1.48, "along c": 1.46}, "birefringence_at_long_wavelengths": 0.019, "birefringence_at_589_nm": 0.02, "abbe_number": 78, "onset_of_direct_absorption_at_1_per_μm_eV": 9.11, "onset_above_band_gap_eV": 0.73, "onset_of_direct_absorption_at_10_per_μm_eV": 9.24, "direct_absorption_at_589_nm_per_μm": 0, "efficiency_of_an_ideal_solar_cell_0.5_μm_thick_by_direct_absorption_percent": 0.0}, "structure": {"cell": {"a": 6.536, "b": 10.378, "c": 4.003}, "sites": [["Na", "2a", 0, 0, 0], ["Sc", "4j", 0, 0.3051, 0.5], ["F", "2c", 0.5, 0, 0.5], ["F", "4i", 0, 0.2916, 0], ["F", "8q", 0.1887, 0.141, 0.5]], "relaxed_in": "r²SCAN", "starting_structure": "a calculated one from the Open Quantum Materials Database"}, "ground_state": {"method": "r²SCAN", "program": "dft", "energy_above_hull_meV_per_atom": 40, "magnetic_order": "none"}, "notes_on_the_results": {"notes": ["Every transition is moved up by 1.80 eV, which makes the least direct gap 8.45 eV, as in HSE06. The band gap in HSE06 is 8.38 eV, and without phonons nothing is absorbed between the two.", "The transition across r²SCAN's least direct gap, at the zone-boundary point k = (0, 1, 0), is forbidden or nearly so: its Kane energy 2|p|²/m is under 0.01 eV. The first transition at that point whose mean Kane energy is 1 eV or more lies 1.14 eV higher.", "Direct absorption that is under 1 per μm, but can still matter in a thick piece, begins at the least direct gap of 8.45 eV.", "Some polarisation reaches 1 per μm at 8.59 eV, but from 8.94 to 9.09 eV none does, and only at 9.16 eV do they all. By axis, it is first reached at 9.10 eV along a, 9.16 eV along b and 8.59 eV along c. In between, the strongest absorption falls back to 0.79 per μm, at 9.02 eV.", "Up to 15 eV, the mean ε₂, smoothed by 0.1 eV, has a peak of 3.8 at 11.5 eV.", "A weaker band lies below the main absorption, and the onset at 1 per μm may be either's."]}, "run_times": {"this_property": ["HSE06 single point with band energies (10 atoms, 45 k-points, bands at 5 k-points): 8 s on 16 vCPUs (AMD EPYC).", "r²SCAN single point with independent-particle optics (10 atoms, 120 k-points, 60-point k-mesh for the optics, 84 bands, k·p interpolation between the k-points): 28 s on 4 vCPUs (Intel Xeon).", "r²SCAN single point with independent-particle optics (10 atoms, 120 k-points, 1 k-point for the optics, 33 empty bands): 7 s on 4 vCPUs (AMD EPYC).", "Together these used 4.5 vCPU-minutes."]}}